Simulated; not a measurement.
{"film": "amorphous Al–Sn–Zn oxide (Al:Sn:Zn = 1:2:4)", "defect": "an oxygen vacancy", "series": "Oxygen vacancies in amorphous Al–Sn–Zn oxide (Al:Sn:Zn = 1:2:4), from site to site", "method": "Plane-wave PAW DFT in our DFT code, at the one k-point (¼, ¼, ¼) and at the film's own fixed lattice. r²SCAN found the structures, with the middle of a smooth cutoff at 330 eV in the searches and then at 540 eV. HSE06, DD-PBE0 and HISS are single points at those structures, at 510 eV. DD-PBE0 has 1/ε∞ = 0.287 of exact exchange, by the film's calculated ε∞, and HISS is a double range-separated hybrid. An even number of electrons was relaxed without spin, and then tested for a lower magnetic state in r²SCAN, but in the hybrids only at saddles with a narrow gap. \"HSE06, relaxed\" is no single point, but has each structure converged again in HSE06. At each charge DFT relaxed starting structures about the site, and for a full shell that stayed there a learned potential proposed more. The lowest form at the site was taken, which needn't be the lowest in the cell. Where hops were searched, it then settled, step by step, into any lower minimum that it reaches with its electrons kept, either over less than 0.2 eV or, if that minimum is no hop away, by a way no higher than its lowest hop. Values are for the settled form unless they say otherwise. A vacancy lies at that O site of the perfect film which is left over when all O are matched to those by the least movement, so it can move while trapped electrons stay on some of the same metals. An ionised one often settles at another site, and its main level then includes that move. Annealing, which wasn't done, would let an ionised one find lower sites and the glass close up further about it, and so raise its levels. Where no other start held two electrons, some moved metals or an O by 1 to 3 Å to make room for them, and how fast such a form arises is unknown. A formation energy has the Fermi level at the conduction edge, counts O from ½O₂ and H from ½H₂ at rest, and has Kumagai and Oba's correction for a charge's images. A level (q/q′) is the Fermi level at which those charges tie. Levels are counted from the same method's conduction edge in the perfect cell, with its atoms at rest, so a negative one is in the gap and a positive one in the band. That edge is at Γ, from a 2×2×2 mesh. Electrons that spread over more than a quarter of the atoms are the band's, and give no value. Atoms' shares and charges, lengths and harmonic wavenumbers are r²SCAN's. A free energy adds the ideal gas and three modes for each atom that comes or goes, and no other change in the film's vibrations or edges. To see whether the glass itself had relaxed, each full shell's form was undone, with any missing O put back in the best of up to 25 holes. A form one hop away wasn't, and may include such a gain. It's the end of one of the lowest few hops, and others may end lower. A metal counts as bonded to O and to H within 2.35 and 2.2 Å for Al, 2.6 and 2.35 Å for Sn and 2.5 and 2.25 Å for Zn. A bond to O is broken or made if it passes that by 0.15 Å on both sides. Coordinates are in Å from the O, the vacant site, the H or the middle of two H.", "film's_making": "The film is modelled by 6 cubic and periodic cells of 165 atoms, with no surface and no hydrogen of their own. They're fully oxidised (Al at +3, Sn at +4, Zn at +2), so no cation dopes them, and they have no carriers. A learned potential cooled each from a melt, at 30 K/ps from 1,900 to 700 K, at no pressure. Its cations began mixed at random, and cells so small can't show whether they would separate. r²SCAN relaxed the cells to zero pressure, though a cube keeps a shear stress, mostly of 1 to 2 GPa, and aged them: it put a vacancy (neutral, and +2) or a proton at each O, or a hydride beside each metal atom, relaxed, undid that and relaxed again, and kept forms that were over 0.04 eV lower with no O–O or metal–metal bond. A wider search can still find lower ones. A sputtered or ALD film isn't made so, and its structure may differ.", "known_errors": "A random sample of defects was repeated, across some tens of amorphous oxides of In or Sn with various other cations. At the same structures, 34 r²SCAN levels differed in VASP by 0.03 eV, and 70 formation energies by 0.05 (root mean squares; 2 and 4% of the gap). From each method's conduction edge, 136 levels lay on average 0.53 eV higher in r²SCAN than in the RPA with G₀W₀'s edge, and 0.38 higher in HSE06 (20 and 14% of G₀W₀'s gap). DD-PBE0's and HISS's differed from the RPA's by 2 and 4% of it (root mean squares), though their gaps are 19 and 23% wider. None of those was a one-electron level, or that of a hydroxyl's own search. The following tests are of the same methods in amorphous In–Ga–Zn oxides, and not in this film. At 34 sites r²SCAN's search was repeated with twice the effort and another seed. Of their 60 forms, 49 kept their energy within 0.05 eV. Seven came out lower, by up to 0.4 eV (about 30% of r²SCAN's gap), and four higher, by up to 0.75. Forms in five compositions were relaxed again in cells eight times as large, in r²SCAN at the lower cutoff and with no new search. Some bare vacancies then gave their electrons to the band, and fell by 0.4 to 1.5 eV (30% of r²SCAN's gap or more), so the small cell can hold forms that a film wouldn't. They were all three neutral ones whose filled level lay within 0.3 eV of the conduction edge, three of 13 from there to 0.7, and seven of nine at +1 within 0.6, but none of 13 deeper forms. With electrons kept at the defect, 39 levels moved by 0.05 eV (root mean square; 4% of that gap), and 81 formation energies by 0.06, but 20 others, in which more than five atoms move over 0.5 Å, by 0.18 (15%). Where the ionised vacancy barely stays at its site, how far it settles depends on the search. ", "lab_check": "Nothing that this method gives for defects in this film has been checked against measurements. Against six measured amorphous oxides with Sn or Mg, HSE06's gaps were on average 31% too narrow, and HISS's and DD-PBE0's 12 and 15% off (root mean squares). What follows is of the same method in oxides of In, Ga and Zn alone. We found no measured thermodynamic level or formation energy of this defect in an amorphous film, so those and their trends with composition are unchecked. In crystalline ZnO, each method makes the vacancy deep, with no stable +1 charge, as is observed. Its filled level's depth there was 32% (1.0 eV) less than its absorption peak's energy in HSE06, which misses our bar of 0.8 eV, and 9 to 11% less in DD-PBE0 and HISS. With no bar set, 53 neutral vacancies' filled levels in amorphous InGaZnO₄ were compared with the mean optical depths of states in two sorts of transistor, which were put down to vacancies only by comparison with DFT. On average HSE06's were 17 and 31% too shallow, DD-PBE0's 36 and 13% too deep, and HISS's within 15%. HSE06's gap of amorphous InGaZnO₄ is 21% under measured ones, and DD-PBE0's and HISS's are 8 to 9% over.", "cell": {"atoms": "Al10 Sn20 Zn40 O95", "side_Å": 12.65, "film's_density_g/cm³": 5.56}, "site": "cell 6, site 154 (SnZn3), an O that was chosen at random, apart from its cell's others", "that_O_in_the_perfect_film": {"its_metals_(and_how_many_O_each_has)": "Zn at 1.98 Å (4 O), Sn at 2.02 Å (6 O), Zn at 2.08 Å (4 O), Zn at 2.23 Å (5 O)", "Bader_charge_e": -1.28, "electron's_potential_energy_over_the_mean_at_O_eV": 0.52, "atoms_within_3.5_Å_xyz": "O 0.00 0.00 0.00; Zn 1.63 1.10 0.25; Sn -0.51 -0.22 1.95; Zn 1.20 -1.16 -1.24; Zn -1.30 0.03 -1.81; O 1.44 0.43 2.23; O 0.54 0.14 -2.69; O -2.09 -1.62 -0.96; O 2.82 -0.28 -0.61; O -2.46 -0.66 1.47; O -0.18 -2.31 2.06; O -1.29 2.84 0.08; O 0.66 -3.01 -0.90; O 1.73 2.49 -1.08; O -0.79 1.87 2.53; O -2.95 0.79 -1.18; Zn -1.96 -2.55 1.00; Al -3.43 -0.61 -0.13"}, "cell's_gap_eV": {"r²SCAN": 1.59, "HSE06": 2.75, "DD-PBE0": 3.82, "HISS": 3.7, "HSE06, relaxed": 2.8}, "calculated_static_permittivity_in_the_correction": 12.4, "charges": [{"charge": "+2", "starting_structures": "29, of which 1 went to another place or bonding", "film's_change": {"furthest_move": "Zn by 1.05 Å", "move_over_0.5_Å": "5 Zn and 2 O", "bonds_broken": "4 Zn–O", "bonds_made": "1 Al–O, 1 Sn–O and 4 Zn–O"}, "atoms_within_3.5_Å_xyz": "Zn 1.91 1.09 0.27; Sn -0.64 -0.19 2.15; O 1.33 0.45 2.02; Zn -1.48 0.01 -2.03; O -0.17 -2.02 1.61; O 0.44 0.09 -2.68; Zn 1.54 -1.44 -1.88; O -2.14 -1.54 -1.04; O 2.74 -0.39 -0.70; O -2.46 -0.52 1.38; O -1.30 2.80 0.12; O 1.72 2.42 -1.06; O 0.64 -3.00 -1.03; Zn -1.97 -2.45 0.85; O -0.83 1.87 2.61; O -2.99 0.85 -1.23", "formation_energy_eV": {"r²SCAN": 3.25, "HSE06": 3.44, "DD-PBE0": 4.4, "HISS": 4.48, "HSE06, relaxed": 3.51}, "of_which_the_images'_correction_in_r²SCAN_eV": 0.36, "a_lower_form_one_hop_away": {"hop": "the vacancy moves", "barrier_in_r²SCAN_eV": 0.37, "formation_energy_eV": {"r²SCAN": 2.11, "HSE06": 2.34, "DD-PBE0": 3.29, "HISS": 3.3, "HSE06, relaxed": 2.4}}}, {"charge": "+1", "starting_structures": "4, of which 1 gave electrons to the conduction band", "trapped_electrons": {"of_the_highest_filled_level": "Sn with 5 O has 28% (and gains 0.50 e), Zn with 3 O has 6% (and gains 0.06 e)", "closest_of_those_metals": "Sn–Zn at 3.19 Å, against 3.03 in the perfect film"}, "film's_change": {"furthest_move": "Zn by 0.75 Å", "move_over_0.5_Å": "1 Zn", "bonds_made": "1 Zn–O"}, "trapped_electrons'_Kohn–Sham_level_eV": {"r²SCAN": -0.5, "HSE06": -1.04, "DD-PBE0": -1.97, "HISS": -1.55, "HSE06, relaxed": -1.15}, "formation_energy_eV": {"r²SCAN": 3.28, "HSE06": 3.35, "DD-PBE0": 3.88, "HISS": 4.12, "HSE06, relaxed": 3.38}, "of_which_the_images'_correction_in_r²SCAN_eV": 0.12}, {"charge": "0", "starting_structures": "36, of which 4 gave electrons to the conduction band", "trapped_electrons": {"of_the_highest_filled_level": "Zn with 2 O has 19% (and gains 0.42 e), Sn with 5 O has 18% (and gains 0.69 e)", "closest_of_those_metals": "Zn–Sn at 2.63 Å, against 3.03 in the perfect film"}, "film's_change": {"furthest_move": "Zn by 0.82 Å", "move_over_0.5_Å": "2 Zn", "bonds_broken": "1 Sn–O", "bonds_made": "1 Zn–O"}, "atoms_within_3.5_Å_xyz": "Zn 1.15 0.74 -0.05; Sn -0.42 -0.18 1.85; Zn -1.44 -0.10 -2.04; O 0.45 -0.21 -2.67; O -2.01 -1.59 -0.92; O 2.67 -0.39 -0.66; O 1.51 0.38 2.40; Zn 1.63 -1.56 -1.83; O -2.47 -0.68 1.47; O 1.66 2.33 -1.12; O -1.31 2.83 0.08; O -0.15 -2.34 2.08; O -2.92 0.78 -1.18; O -0.75 1.94 2.55; O 0.70 -3.10 -0.91; Zn -1.92 -2.54 1.08; Al -3.40 -0.61 -0.11", "trapped_electrons'_Kohn–Sham_level_eV": {"r²SCAN": -0.68, "HSE06": -1.3, "DD-PBE0": -2.24, "HISS": -1.82, "HSE06, relaxed": -1.42}, "formation_energy_eV": {"r²SCAN": 3.12, "HSE06": 2.88, "DD-PBE0": 2.95, "HISS": 3.24, "HSE06, relaxed": 2.88}}], "level_(+2/0)_from_the_conduction_edge_eV": {"r²SCAN": -0.07, "HSE06": -0.28, "DD-PBE0": -0.72, "HISS": -0.62, "HSE06, relaxed": -0.31}, "that_level_with_the_lower_forms_one_hop_away_eV": {"r²SCAN": 0.5, "HSE06": 0.27, "DD-PBE0": -0.17, "HISS": -0.03, "HSE06, relaxed": 0.24}, "stable_charge_at_the_conduction_edge,_before_any_hop": {"r²SCAN": "0", "HSE06": "0", "DD-PBE0": "0", "HISS": "0", "HSE06, relaxed": "0"}, "those_methods_agree_on_it": true, "levels_with_every_charge_at_the_chosen_site_eV": {"(+2/+1)": {"r²SCAN": 0.03, "HSE06": -0.09, "DD-PBE0": -0.52, "HISS": -0.36, "HSE06, relaxed": -0.12}, "(+1/0)": {"r²SCAN": -0.16, "HSE06": -0.47, "DD-PBE0": -0.93, "HISS": -0.87, "HSE06, relaxed": -0.5}}, "correlation_energy_U_there,_the_second_electron's_level_less_the_first's_eV": {"r²SCAN": -0.18, "HSE06": -0.38, "DD-PBE0": -0.42, "HISS": -0.51, "HSE06, relaxed": -0.38}, "notes": ["At charge +2, the film doesn't go back once the defect is undone, but in r²SCAN stays 0.09 eV over where it began.", "At charge +1, in r²SCAN, the highest filled level lies over the conduction edge or within 0.6 eV of it, so in a larger cell the band may take its electrons.", "In r²SCAN, HSE06 and relaxed HSE06, the other charge is the stable one after that hop."], "note_on_the_runs": "A run of rough relaxations has up to four, with the time of all and the steps of the longest.", "run_times": ["rough r²SCAN relaxations of a search, in our DFT code, 37 runs (164 to 165 atoms): 94 to 1,888 s each on 4 vCPUs (AMD EPYC, Intel Xeon).", "relaxations with a learned potential, and not DFT, 2 runs (164 atoms): 6 to 7 s each on one shared H100.", "r²SCAN relaxation and single point, in our DFT code, 6 runs (164 to 165 atoms): 194 to 645 s each on 8 vCPUs (AMD EPYC, Intel Xeon).", "single points in HSE06, DD-PBE0, HISS, with the search for lower states, in our DFT code, 4 runs (164 to 165 atoms): 41 to 147 s each on one H100.", "HSE06 relaxation and single point, in our DFT code, 4 runs (164 to 165 atoms): 20 to 53 s each on one H100.", "the molecule O₂ in each method, in our DFT code (2 atoms): 88 s on one H200.", "r²SCAN force constants by finite differences, in our DFT code (165 atoms): 240 s on 8 vCPUs (AMD EPYC).", "single points in r²SCAN, HSE06, DD-PBE0, HISS, with the search for lower states, in our DFT code (165 atoms): 131 s on one H100.", "single points in HSE06, with the search for lower states, in our DFT code (165 atoms): 37 s on one H100."]}